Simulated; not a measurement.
{"formula": "Pd2In", "space_group": "Pnma", "property": "surface energy and work function", "of": {"face": "(2 1 0)", "termination": "PdIn, with Pd at 0.10 Å beneath it as cut"}, "method": {"name": "r²SCAN on a slab", "program": "dft", "known_error": "In our r²SCAN tests, work functions were 0.2 eV too low on average and up to 0.7 (37 faces of 16 crystals), and five elements' mean surface energies within 21% of measurement; compounds' are untested."}, "notes": ["The surface stress is rough: in our test on one face of a metal, it went from 0.8 to 1.9 N/m with the mesh and the thickness.", "The cut breaks 23.7 Pd–In (2.72 to 2.95 Å) and 16.6 Pd–Pd (2.85 to 3.01 Å) bonds per nm², for the two new faces together.", "The slab is bare and stoichiometric. A learned potential (PET-OMat) chose its cut and starting positions, from which r²SCAN relaxed it. A reconstruction may have been missed, and no other thickness was tried."], "structure": {"cell": {"a": 5.654, "b": 4.234, "c": 8.278}, "sites": [["Pd", "4c", 0.0677, 0.25, 0.2301], ["Pd", "4c", 0.1578, 0.25, 0.572], ["In", "4c", 0.1772, 0.25, 0.9]], "relaxed_in": "r²SCAN", "starting_structure": "a calculated one from the Materials Project", "slab": {"atoms": 60, "thickness_A": 11.8, "surface_cell": {"a": 8.28, "b": 10.18, "gamma": 90.0}}}, "values": {"surface_energy_J_per_m2": 1.2, "work_function_eV": 4.56, "tensile_surface_stress_averaged_over_directions_N_per_m": 1.9, "outer_atoms_move_out_from_slab_middle_A": {"In": 0.06, "Pd": -0.15}}, "ground_state": {"method": "r²SCAN", "program": "dft", "energy_above_hull_meV_per_atom": 0, "magnetic_order": "none"}, "run_times": {"this_property": ["The learned potential PET-OMat, first guess at the structure, which DFT may not use (12 atoms): 11 s on 4 vCPUs (AMD EPYC).", "The learned potential PET-OMat, screening and relaxations of candidate slabs, 3 runs (at most 112 atoms): from 24 s (1 face) to 2.8 min (15 faces) on 16 vCPUs, summing to 3.8 min.", "r²SCAN relaxation in a fixed cell, 3 runs (cell with vacuum, 4 steps): from 24 s (24 atoms, 63 k-points) to 79 s (60 atoms, 20 k-points) on 16 vCPUs (AMD EPYC), summing to 2.1 min.", "r²SCAN single point, 6 runs: from 20 s (12 atoms, 1,040 k-points) to 4.8 min (60 atoms, 42 k-points, cell with vacuum) on 16 vCPUs, summing to 7.0 min.", "Together these used 3.5 vCPU-hours.", "These runs were for 3 cuts of its faces together."]}}